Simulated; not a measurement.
{"formula": "Ba6Ge2Bi", "space_group": "Immm", "property": "a calculation that gave no result", "of": {"calculation": "the spins' linear response", "settings": {"transition": "Curie", "functional": "r2SCAN"}}, "method": {"name": "the spins' linear response, for the crystal as relaxed in r²SCAN", "program": "dft"}, "caution": "The crystal's structure or ground state is in some doubt; see the notes after the results.", "structure": {"cell": {"a": 10.949, "b": 11.618, "c": 12}, "sites": [["Ba", "8l", 0, 0.2891, 0.2234], ["Ba", "8m", 0.2001, 0, 0.1771], ["Ba", "8n", 0.286, 0.3177, 0], ["Ge", "4g", 0, 0.1161, 0], ["Ge", "4i", 0, 0, 0.3909], ["Bi", "2b", 0, 0.5, 0.5], ["Bi", "2d", 0.5, 0, 0.5]], "relaxed_in": "r²SCAN", "starting_structure": "a calculated one from the Alexandria database"}, "ground_state": {"method": "r²SCAN", "program": "dft", "energy_above_hull_meV_per_atom": 73, "magnetic_order": "ferromagnetic", "kind_of_order_is_decided_in_this_method": false}, "notes_on_the_results": {"notes": ["The calculation in r²SCAN gave no ordering temperature. The response couldn't be completed, as happens where a moment dies on the finer mesh or the state is unstable, so there are no values.", "The remaining notes are on the crystal's structure and ground state.", "The magnetic order is undecided, since the lowest states are too close to rank with confidence. DFT often gives a metal weak moments that the real one lacks, so this one's may not be real."]}, "run_times": {"this_calculation": ["r²SCAN single point (18 atoms, 3×3×3 k-mesh, spin-polarised, light settings): 44 s on 4 vCPUs (Intel Xeon).", "r²SCAN single point with exchange couplings, stopped by an error (18 atoms, 5×5×5 k-mesh, spin-polarised): 49 min on 16 vCPUs (Intel Xeon).", "Together these used 13 vCPU-hours."]}}